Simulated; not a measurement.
{"formula": "SrTc2F11", "space_group": "I4/mcm", "property": "relaxed structure and formation energy", "method": {"name": "r²SCAN", "program": "dft", "known_error": "On oxides and halides in our tests, it missed measured formation enthalpies by 0.07 eV per atom and volumes by 1% on average. Its competing phases and elements may have used any of our builds. Put on one zero, their energies agreed within 0.13 meV per atom in nine of ten, but about one magnetic run in fifty ended in another state."}, "notes": ["A learned potential took the relaxation's first steps, and DFT finished it. No distortion of lower symmetry was looked for, except any that an order of spins or orbitals brings, so the crystal may be unstable against one.", "The hull is built from a list of measured and predicted phases of these elements, in the same method. Most of those were relaxed by a learned potential and then loosely by DFT, which in a few left the potential's cell as it was.", "In our tests the cohesive energies of 22 transition metals missed by 0.4 eV per atom on average, and a compound carries its elements' errors in proportion.", "The density takes Tc's mass number as 98.", "A label such as F1 counts that element's sites, in the structure's order.", "The formation energy is relative to fcc Sr (ferromagnetic in r²SCAN, unlike the real metal; the moments lower that metal by about 8 meV per Sr atom), hcp Tc and F₂ molecules.", "Our list of phases has no other structure of this formula, so none was compared.", "Technetium has no stable isotope, so this crystal is radioactive.", "Its gap is called direct or indirect in the zone of the magnetic cell, which is twice as large as the crystal's primitive cell and folds its bands.", "r²SCAN can choose the wrong magnetic order, or give one to a crystal that really has none."], "caution": "Some of these results are doubtful; see the notes after them.", "values": {"formation_energy_eV_per_atom": -2.777, "energy_above_hull_meV_per_atom": 0, "cohesive_energy_eV_per_atom": 4.49, "band_gap_eV": 0.13, "gap_is_direct": false, "least_direct_gap_eV": 0.14, "density_g_per_cm3": 3.77, "volume_Å3_per_atom": 15.5, "magnetic_order": "antiferromagnetic", "kind_of_order_is_decided_in_this_method": false, "net_moment_μB_per_formula_unit": 0.0, "dimensions_of_bonding": 3, "is_polar": false, "nearest_neighbours_Å": {"Tc–F": 1.82, "Sr–F": 2.53}, "neighbours": {"Sr": "8 F at 2.53 Å", "Tc": "6 F (1 at 1.82, 4 at 1.91 and 1 at 2.01 Å) [TcF₆ octahedron, uneven bonds]", "F1": "2 Tc at 2.01 Å (180° apart)", "F2": "1 Tc at 1.82 Å", "F3": "1 Tc at 1.91 Å and 1 Sr at 2.53 Å"}, "lowest_mixture_of_other_formulas": [{"formula": "SrTcF6", "space_group": "R-3", "share_of_atoms": 0.571, "formation_energy_eV_per_atom": -3.174, "structure_is_by_analogy": true}, {"formula": "TcF6", "space_group": "Pnma", "share_of_atoms": 0.25, "formation_energy_eV_per_atom": -2.158, "structure_is_from": "the Materials Project"}, {"formula": "TcF4", "space_group": "Fdd2", "share_of_atoms": 0.179, "formation_energy_eV_per_atom": -2.376, "structure_is_from": "our own calculations"}], "energy_above_that_mixture_meV_per_atom": 0}, "structure": {"cell": {"a": 8.973, "c": 10.783}, "sites": [["Sr", "4a", 0, 0, 0.25], ["Tc", "8h", 0.1587, 0.6587, 0], ["F", "4d", 0, 0.5, 0], ["F", "8h", 0.3019, 0.8019, 0], ["F", "32m", 0.0552, 0.232, 0.3747]], "relaxed_in": "r²SCAN", "before_relaxation": {"source": "a calculated one from the Alexandria database", "space_group": "I4/mcm", "cell": {"a": 9.128, "c": 10.871}, "sites": [["Sr", "4a", 0, 0, 0.25], ["Tc", "8h", 0.1585, 0.6585, 0], ["F", "4d", 0, 0.5, 0], ["F", "8h", 0.3016, 0.8016, 0], ["F", "32m", 0.0555, 0.2321, 0.3742]]}}, "notes_on_the_results": {"notes": ["The lowest orders lie so close that the rougher and the final runs rank them differently, so the kind of order isn't decided.", "Through its 8 F, Sr shares corners with 8 Tc. Through its 6 F, Tc shares corners with 4 Sr and 1 Tc (Tc–F–Tc 180°).", "The relaxed crystal is itself among the listed phases, one from Alexandria.", "In its magnetic order, a distortion shifts atoms by up to 0.01 Å, which is averaged out in the structure that is given.", "Without a U, the gap in r²SCAN of a compound with moments on an open d shell can be several times too narrow."]}, "run_times": {"relaxation_and_ground_state": ["The learned potential PET-MAD, first guess at the structure, which DFT may not use (28 atoms): 14 s on 4 vCPUs (AMD EPYC).", "r²SCAN single point, 2 runs (28 atoms): 19 s (75 k-points, light settings) and 33 s (3×3×3 k-mesh, spin-polarised) on 4 vCPUs (Intel Xeon).", "r²SCAN single point, 14 runs (spin-polarised): from 6 s (28 atoms, 4×4×4 k-mesh, light settings) to 75 s (56 atoms, 96 k-points) on 16 vCPUs, summing to 6.0 min.", "r²SCAN relaxation, 6 runs (spin-polarised): from 37 s (28 atoms, 5×5×5 k-mesh, 6 steps) to 3.1 min (112 atoms, 32 k-points, 8 steps) on 16 vCPUs (Intel Xeon), summing to 10 min.", "r²SCAN single point with band energies, 2 runs (56 atoms, 96 k-points, spin-polarised): 68 s (bands at 55 k-points) and 2.0 min (bands at 28 k-points) on 16 vCPUs.", "Together these used 5.2 vCPU-hours."]}}